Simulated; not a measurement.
{"formula": "CmCl3", "space_group": "P6_3/m", "property": "phonon spectrum", "method": {"name": "harmonic phonons by finite displacements in r²SCAN", "program": "The DFT code for the forces and phonopy 4.13 for the interpolation, with our own scripts for the force constants and sums", "known_error": "In our tests of r²SCAN on magnetic insulators, mostly with a U, the highest optical frequency at Γ, without any longitudinal shift, was typically 1% from the measured one and at worst 35% (17 crystals), and the entropy, which lacks the spins' part, up to 22% too low (4)."}, "notes": ["The force constants are from frozen waves at 6 distinct wavevectors, on a superlattice that is at least 14 Å across.", "Its magnetic state has less symmetry than its space group, as has any distortion that comes with it, which can split modes, and where it makes two kinds of one named point, the softer is listed.", "The LO–TO splitting is from Born charges and ε∞ found by perturbation theory with PBEsol+U, on the crystal as relaxed in PBEsol+U, with a U of 4 eV on Cm, so the longitudinal modes and the highest frequency are less sure than the rest.", "The sums over the modes are given whether or not the crystal survives to each temperature, and leave out anharmonicity, thermal expansion and the spins' part.", "An instability between the calculated wavevectors could be missed, as could a weak one to a uniform strain.", "The Debye temperature is that of a Debye spectrum with the same mean frequency, and can lie far from the usual one, which rests on the sound waves.", "The dispersion's lines are in the reciprocal axes of the conventional cell, and run from Γ up to the wave that doubles the primitive cell. A point with * is interpolated, which is least sure for the lowest branches, and can make a real mode imaginary. At ζ = 0 the longitudinal modes have their shift for that direction. The moments make some equivalent directions unlike. Each line is only one of those, and its indices don't say which.", "The vibrations are calculated without spin–orbit coupling, which can shift them with such heavy atoms.", "We haven't tested the vibrations of any compound of Np, Pu, Am or Cm against measurement.", "The remaining notes are on the crystal's structure and ground state.", "Nearly all the compounds of Cm from which the hull is built are copies of like elements' compounds, so a missing competing phase is likelier than usual.", "The gap of a halide in r²SCAN is typically 25 to 35% too narrow, by our tests.", "With spin–orbit coupling a gap in r²SCAN is usually too narrow, so it needn't be nearer the real one than the gap without.", "r²SCAN can choose the wrong magnetic order, or give one to a crystal that really has none."], "structure": {"cell": {"a": 7.446, "c": 4.196}, "sites": [["Cm", "2c", "1/3", "2/3", 0.25], ["Cl", "6h", 0.3902, 0.0869, 0.25]], "relaxed_in": "r²SCAN", "starting_structure": "a measured one from the Crystallography Open Database"}, "values": {"has_imaginary_modes": false, "highest_frequency_cm-1": 263, "optical_frequencies_at_gamma_cm-1": [64, 80, 80, 124, 135, 139, 139, 168, 168, 174, 174, 181, 194, 194, 201, 201, 220, 221, 221, 221, 263], "frequencies_at_zone_boundary_cm-1": {"M": [28, 45, 56, 63, 66, 75, 127, 140, 145, 147, 147, 159, 174, 178, 201, 203, 204, 206, 210, 212, 214, 227, 249, 255], "L": [56, 57, 62, 63, 99, 99, 118, 118, 131, 131, 158, 158, 171, 171, 190, 190, 194, 194, 218, 218, 225, 225, 251, 251], "A": [62, 62, 62, 62, 97, 97, 133, 133, 133, 133, 165, 165, 166, 166, 166, 166, 194, 194, 230, 230, 230, 230, 242, 243]}, "dispersion_cm-1": {"(ζ, 0, 0)": {"ζ = 0": [0, 0, 0, 64, 80, 80, 124, 135, 139, 168, 168, 174, 174, 181, 186, 194, 194, 201, 220, 221, 221, 221, 224, 263], "ζ = 1/8*": [11, 15, 20, 63, 78, 79, 124, 135, 138, 166, 167, 172, 175, 177, 189, 196, 196, 203, 216, 219, 220, 222, 229, 263], "ζ = 1/4*": [20, 28, 39, 61, 75, 78, 124, 137, 138, 160, 162, 163, 175, 177, 194, 198, 201, 204, 212, 217, 218, 224, 236, 261], "ζ = 3/8*": [26, 39, 54, 59, 71, 76, 126, 139, 141, 152, 153, 160, 174, 178, 199, 200, 204, 206, 209, 215, 215, 226, 244, 258], "ζ = 1/2": [28, 45, 56, 63, 66, 75, 127, 140, 145, 147, 147, 159, 174, 178, 201, 203, 204, 206, 210, 212, 214, 227, 249, 255]}, "(ζ, ζ, 0)": {"ζ = 0": [0, 0, 0, 64, 80, 80, 124, 135, 139, 168, 168, 174, 174, 181, 186, 194, 194, 201, 220, 221, 221, 221, 224, 263], "ζ = 1/6*": [26, 32, 42, 61, 73, 78, 125, 138, 138, 159, 161, 161, 168, 184, 194, 200, 202, 204, 211, 215, 217, 228, 237, 261], "ζ = 1/4*": [39, 44, 52, 57, 66, 79, 129, 139, 143, 150, 152, 156, 163, 191, 198, 204, 204, 206, 206, 210, 214, 234, 244, 256], "ζ = 1/3*": [48, 51, 51, 56, 56, 80, 136, 136, 144, 148, 148, 153, 161, 198, 198, 203, 206, 206, 206, 209, 209, 237, 250, 250], "ζ = 1/2": [28, 45, 56, 63, 66, 75, 127, 140, 145, 147, 147, 159, 174, 178, 201, 203, 204, 206, 210, 212, 214, 227, 249, 255]}, "(0, 0, ζ)": {"ζ = 0": [0, 0, 0, 64, 80, 80, 124, 139, 139, 168, 168, 174, 174, 181, 194, 194, 201, 201, 220, 220, 221, 221, 221, 263], "ζ = 1/8*": [22, 22, 35, 70, 79, 79, 128, 138, 138, 158, 158, 179, 180, 180, 182, 182, 212, 212, 214, 216, 221, 221, 227, 262], "ζ = 1/4": [41, 41, 66, 75, 75, 82, 137, 137, 140, 145, 145, 168, 168, 176, 181, 181, 206, 207, 222, 222, 224, 224, 233, 258], "ζ = 3/8*": [53, 53, 70, 70, 88, 93, 135, 135, 136, 136, 155, 162, 162, 172, 175, 175, 197, 200, 228, 228, 229, 229, 237, 251], "ζ = 1/2": [62, 62, 62, 62, 97, 97, 133, 133, 133, 133, 165, 165, 166, 166, 166, 166, 194, 194, 230, 230, 230, 230, 242, 243]}}, "density_of_states": {"bin_width_cm-1": 20, "percent_of_modes": [0, 2, 8, 9, 5, 1, 13, 8, 12, 11, 12, 11, 7, 0]}, "mean_frequency_cm-1": 156, "mean_frequency_by_element_cm-1": {"Cm": 80, "Cl": 181}, "debye_temperature_of_the_mean_frequency_K": 299, "widest_gap_cm-1": 17, "branch_groups": [{"branches": 6, "range_cm-1": [0, 100], "kinetic_energy_percent": {"Cm": 84, "Cl": 16}}, {"branches": 18, "range_cm-1": [117, 263], "kinetic_energy_percent": {"Cl": 95}}], "zero_point_energy_meV_per_atom": 29.0, "vibrational_free_energy_meV_per_atom": {"50 K": 28, "100 K": 24, "200 K": 3, "298 K": -29, "600 K": -170, "1000 K": -417}, "vibrational_entropy_J_per_K_mol_atoms": {"50 K": 4.5, "100 K": 12.8, "200 K": 26.5, "298 K": 35.7, "600 K": 52.6, "1000 K": 65.3}, "isochoric_heat_capacity_J_per_K_mol_atoms": {"50 K": 7.8, "100 K": 16.5, "200 K": 22.2, "298 K": 23.6, "600 K": 24.6, "1000 K": 24.8}, "isochoric_specific_heat_at_298_K_J_per_g_K": 0.267, "mean_on_site_force_constant_N_per_m": {"Cm": 119, "Cl": 73}, "rms_displacement_along_one_axis_at_298_K_Å": {"Cm": 0.097, "Cl": 0.108}, "rms_displacement_along_one_axis_at_0_K_Å": {"Cm": 0.033, "Cl": 0.055}, "rms_displacement_by_axis_at_298_K_Å": {"Cm": {"c": 0.087, "perpendicular to c": 0.101}, "Cl": {"c": 0.106, "perpendicular to c": 0.109}}}, "ground_state": {"method": "r²SCAN", "program": "dft", "energy_above_hull_meV_per_atom": 0, "magnetic_order": "antiferromagnetic"}, "notes_on_the_results": {"notes": ["The optical frequencies at Γ are without the shift of the longitudinal modes, which takes none above the highest.", "The zone's boundary is listed only where a wave doubles the cell. The softest mode there has 76% of its kinetic energy on Cm and 24% on Cl, and moves the atoms mostly perpendicular to c.", "The forces are those of its calculated antiferromagnetic order at 0 K."]}, "run_times": {"this_property": ["r²SCAN single point (16 atoms, 24 k-points, spin-polarised): 47 s on 4 vCPUs (AMD EPYC).", "r²SCAN single point, 52 runs (spin-polarised): from 43 s (16 atoms, 24 k-points) to 2.7 min (32 atoms, 12 k-points) on 16 vCPUs (AMD EPYC), summing to 75 min.", "PBEsol+U single point (16 atoms, 3×3×3 k-mesh, spin-polarised): 11 s on 4 vCPUs (AMD EPYC).", "PBEsol+U single point (16 atoms, 5×5×5 k-mesh, spin-polarised): 16 s on 16 vCPUs (AMD EPYC).", "PBEsol+U relaxation (16 atoms, 3×3×3 k-mesh, spin-polarised, 6 steps): 26 s on 16 vCPUs (AMD EPYC).", "PBEsol+U single point with band energies, 2 runs (16 atoms, 5×5×5 k-mesh, spin-polarised): 18 s (bands at 48 k-points) and 18 s (bands at 35 k-points) on 16 vCPUs (AMD EPYC).", "PBEsol+U DFPT permittivity and Born charges with their ground state (16 atoms, 3×3×3 k-mesh, 4×4×4 k-mesh for the field's response in a reduced basis, spin-polarised): 2.8 min on 16 vCPUs (AMD EPYC).", "phonopy, phonon spectrum and thermal properties from given force constants (8 atoms): 2 s on 4 vCPUs (AMD EPYC).", "phonopy, phonon density of states from given force constants (8 atoms): 2 s on 4 vCPUs (AMD EPYC).", "phonopy, phonon dispersion from given force constants (8 atoms): 2 s on 4 vCPUs (AMD EPYC).", "Together these used 21 vCPU-hours."]}}